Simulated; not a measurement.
{"formula": "Na2Ba2UO2S4", "space_group": "P-1", "property": "relaxed structure and formation energy", "method": {"name": "r²SCAN", "program": "dft", "known_error": "On compounds of Pa to Cm in our tests, with or without rVV10, it missed over 50 measured formation enthalpies by 0.07 to 0.08 eV per atom and 147 volumes by 2.2% on average."}, "notes": ["A learned potential took the relaxation's first steps, and DFT finished it. No distortion of lower symmetry was looked for, except any that an order of spins or orbitals brings, so the crystal may be unstable against one.", "The values with spin–orbit coupling rest on a further run, with no atom moved. All the others leave it out. With Pa to Cm we haven't tested the coupling's effect on the formation energy against measurement, and it can differ much between functionals and between programs.", "The hull is built from a list of measured and predicted phases of these elements, in the same method. Most of those were relaxed by a learned potential and then loosely by DFT, which in a few left the potential's cell as it was.", "In our tests the cohesive energies of Th to Cm missed by up to 1 eV per atom.", "A label such as S1 counts that element's sites, in the structure's order.", "Our list of phases has no other structure of this formula, so none was compared.", "Uranium has no stable isotope, so this crystal is radioactive.", "The gap in r²SCAN is typically 20 to 30% too narrow, by our tests."], "values": {"formation_energy_eV_per_atom": -2.327, "energy_above_hull_meV_per_atom": 0, "cohesive_energy_eV_per_atom": 4.98, "band_gap_eV": 1.43, "gap_is_direct": false, "least_direct_gap_eV": 1.46, "density_g_per_cm3": 4.63, "volume_Å3_per_atom": 23.42, "magnetic_order": "none", "formation_energy_with_spin_orbit_eV_per_atom": -2.344, "band_gap_with_spin_orbit_eV": 1.36, "least_direct_gap_with_spin_orbit_eV": 1.36, "dimensions_of_bonding": 3, "is_polar": false, "nearest_neighbours_Å": {"U–O": 1.9, "Na–O": 2.39, "U–S": 2.67, "Ba–O": 2.79}, "neighbours": {"Na": "1 O at 2.39 Å and 5 S at 2.81 to 3.35 Å [NaOS₅ octahedron, uneven bonds, angles 72 to 104°]", "Ba": "2 O at 2.79 Å (67° apart) and 5 S at 3.20 to 3.23 Å [1 more S at 4.05 Å]", "U": "2 O at 1.90 Å (180° apart) and 4 S at 2.67 Å [UO₂S₄ octahedron, uneven bonds]", "O": "1 U at 1.90 Å, 1 Na at 2.39 Å and 2 Ba at 2.79 Å", "S1": "1 U at 2.67 Å, 2 Na at 2.81 and 2.87 Å and 3 Ba (1 at 3.20, 1 at 3.21 and 1 at 3.22 Å)", "S2": "1 U at 2.67 Å, 3 Na (1 at 2.96, 1 at 3.11 and 1 at 3.35 Å) and 2 Ba at 3.20 and 3.23 Å"}, "shortest_distances_of_other_pairs_Å": {"Na–U": 3.7, "Na–Na": 3.72, "Na–Ba": 3.83, "Ba–U": 3.92}, "lowest_mixture_of_other_formulas": [{"formula": "NaBa3US6", "space_group": "R-3c", "share_of_atoms": 0.5, "formation_energy_eV_per_atom": -2.15, "structure_is_by_analogy": true}, {"formula": "NaUO3", "space_group": "Pnma", "share_of_atoms": 0.227, "formation_energy_eV_per_atom": -3.14, "structure_is_from": "the Materials Project"}, {"formula": "Na2S", "space_group": "Fm-3m", "share_of_atoms": 0.102, "formation_energy_eV_per_atom": -1.274, "structure_is_from": "the Materials Project"}, {"formula": "BaS", "space_group": "Fm-3m", "share_of_atoms": 0.091, "formation_energy_eV_per_atom": -2.428, "structure_is_from": "the Materials Project"}, {"formula": "Na2SO4", "space_group": "Fddd", "share_of_atoms": 0.08, "formation_energy_eV_per_atom": -1.969, "structure_is_from": "the Materials Project"}], "energy_above_that_mixture_meV_per_atom": -31}, "measured": ["Measured at 100 K: a = 6.332 Å, b = 6.715 Å, c = 6.753 Å, α = 81.33°, β = 67.10° and γ = 72.54° (Ward et al., Inorganic Chemistry, 2013; COD 4335958). The relaxed volume is 2.1% larger. In the measured cell, the relaxed fractional coordinates put every atom within 0.07 Å of its measured place.", "Measured: volume 22.92 Å³/atom (100 K, diffraction)."], "structure": {"cell": {"a": 6.394, "b": 6.744, "c": 6.793, "alpha": 81.21, "beta": 67.13, "gamma": 72.77}, "sites": [["Na", "2i", 0.1291, 0.4063, 0.2104], ["Ba", "2i", 0.4187, 0.8095, 0.3247], ["U", "1a", 0, 0, 0], ["O", "2i", 0.2353, 0.0845, 0.0445], ["S", "2i", 0.1016, 0.1988, 0.6177], ["S", "2i", 0.319, 0.6576, 0.8196]], "relaxed_in": "r²SCAN", "before_relaxation": {"source": "a measured one from the Crystallography Open Database", "space_group": "P-1", "cell": {"a": 6.332, "b": 6.715, "c": 6.753, "alpha": 81.33, "beta": 67.1, "gamma": 72.54}, "sites": [["Na", "2i", 0.1385, 0.4074, 0.2099], ["Ba", "2i", 0.4188, 0.81, 0.3263], ["U", "1a", 0, 0, 0], ["O", "2i", 0.2357, 0.0859, 0.045], ["S", "2i", 0.1005, 0.1988, 0.618], ["S", "2i", 0.3257, 0.6589, 0.8182]]}}, "notes_on_the_results": {"notes": ["Through its 1 O and 5 S, Na shares edges with 3 Na, 6 Ba and 2 U, and corners with 2 Na (Na–S–Na 164°), 2 Ba and 2 U. Through its 2 O and 5 S, Ba shares edges with 6 Na, 4 Ba and 3 U, and corners with 2 Na, 2 Ba and 1 U. Through its 2 O and 4 S, U shares edges with 4 Na and 6 Ba, and corners with 4 Na and 2 Ba.", "The formation energy is relative to bcc Na, bcc Ba, α-U, O₂ molecules and orthorhombic S₈.", "The relaxed crystal is itself among the listed phases, one from the Materials Project, and the Materials Project or the COD lists a sample in its space group.", "No moments survive from a start with parallel spins.", "The band gap is indirect, from the zone-boundary point k = (0, 0.5, 0) to the zone-boundary point k = (0, 0.5, 0.5). The least direct gap lies at the zone-boundary point k = (0, 0.5, 0). Here k is in the reciprocal axes of the conventional cell."]}, "run_times": {"relaxation_and_ground_state": ["r²SCAN single point, 2 runs (11 atoms): 7 s (3×3×3 k-mesh) and 32 s (36 k-points, spin-polarised) on 4 vCPUs (AMD EPYC).", "r²SCAN single point (11 atoms, 150 k-points): 11 s on 16 vCPUs (AMD EPYC).", "r²SCAN relaxation (11 atoms, 36 k-points, 9 steps): 34 s on 16 vCPUs (AMD EPYC).", "r²SCAN single point with band energies (11 atoms, 36 k-points, bands at 155 k-points): 11 s on 16 vCPUs (AMD EPYC).", "r²SCAN single point with band energies (11 atoms, 36 k-points, bands at 45 k-points): 14 s on 4 vCPUs (AMD EPYC).", "r²SCAN+SOC single point with band energies (11 atoms, 3×3×3 k-mesh, bands at 14 k-points): 25 s on 16 vCPUs (AMD EPYC).", "Together these used 25 vCPU-minutes."]}}